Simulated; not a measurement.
{"formula": "Sr4Cu6F19", "space_group": "I23", "property": "magnetic ground state among collinear orders", "method": {"name": "r²SCAN+U (U = 3 eV on Cu)", "program": "dft", "known_error": "It can choose the wrong order, or give one to a crystal that really has none, and on three antiferromagnets of divalent Cu in our tests, r²SCAN with a U made the strongest coupling 1.3 to 1.9 times the measured one. Its competing phases and elements may have used any of our builds. Put on one zero, their energies agreed within 0.13 meV per atom in nine of ten, but about one magnetic run in fifty ended in another state."}, "notes": ["The moments are spins alone, and a site's is that within a sphere whose radius is about 0.4 of its atom's shortest bond.", "A label such as F3 counts that element's sites, in the structure's order."], "caution": "Some of these results are doubtful; see the notes after them.", "values": {"magnetic_order": "ferromagnetic", "kind_of_order_is_decided_in_this_method": true, "net_moment_μB_per_formula_unit": 5.0, "magnetisation_T": 0.16, "site_moments_μB": {"Cu": 0.68, "F3": 0.06}, "spin_polarisation_at_fermi_level_percent": -100, "whole_band_gap_of_the_insulating_spin_eV": 5.44, "list_of_orders": [{"order": "parallel spins", "energy_meV_per_magnetic_atom": 0}, {"order": "spins opposed in none of the Cu–Cu pairs at 3.07 Å, 1/3 at 3.36 Å and none at 5.97 Å", "energy_meV_per_magnetic_atom": 6.1}, {"order": "spins opposed in 1/3 of the Cu–Cu pairs at 3.07 Å, half at 3.36 Å and none at 5.97 Å", "energy_meV_per_magnetic_atom": 10.8}, {"order": "spins opposed in none of the Cu–Cu pairs at 3.07 Å, 2/3 at 3.36 Å and none at 5.97 Å", "energy_meV_per_magnetic_atom": 13.9}, {"order": "spins opposed in all of the Cu–Cu pairs at 3.07 Å, half at 3.36 Å and all at 5.97 Å", "energy_meV_per_magnetic_atom": 14.1}]}, "structure": {"cell": {"a": 9.041}, "sites": [["Sr", "8c", 0.1614, 0.1614, 0.1614], ["Cu", "12e", 0.1698, 0.5, 0], ["F", "2a", 0, 0, 0], ["F", "12d", 0.3321, 0, 0], ["F", "24f", 0.0515, 0.2956, 0.6865]], "relaxed_in": "r²SCAN+U (U = 3 eV on Cu)", "starting_structure": "a calculated one from the Alexandria database"}, "ground_state": {"method": "r²SCAN+U", "program": "dft", "energy_above_hull_meV_per_atom": 40}, "notes_on_the_results": {"notes": ["By their coarse meshes of k-points, the list's energies can be several meV off.", "The polarisation is averaged over about 0.1 eV, and is negative since it favours the minority spin.", "The lowest calculated mixture of competing phases rests on the fitted energy of Cu, with which that metal's compounds are usually off by 0.1 eV for each of its atoms, and seldom by over 0.3. Alloys and other metal-rich compounds of Cu are left out in r²SCAN+U, and one of them might lower the mixture.", "This is the lowest state found from ten collinear starts. The list's distances and energies, per Cu, are from rougher runs with fewer k-points, on the structure relaxed from parallel spins. With the two compared states relaxed and with the full k-points, the best other state lies 5.5 meV per Cu higher. The list leaves out further states, from +14.8 up.", "The electrons with a U may settle in several states, and this is the lowest that a search found in this cell.", "The ground state's Fermi level lies about 0.2 eV above a gap of about 2.2 eV, with 1 electron between them for every 29 atoms. A functional without exact exchange, or a high symmetry, can spread out a carrier that the real crystal traps. It is a half-metal, with its gap in the majority spin.", "The crystal comes out as a metal with its U, which suits insulators: a U favours moments, and an order of charges or orbitals that would open a gap can be missed."]}}